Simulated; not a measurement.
{"formula": "Pd2RhSe4", "space_group": "P-1", "property": "electric field gradients and quadrupole couplings", "method": {"name": "r²SCAN", "program": "dft", "known_error": "In our tests on 74 crystals, 83 quadrupole couplings of various elements lay typically 10% from the measured ones, and within 25% four times in five, though small ones can be far off."}, "notes": ["The gradients are for atoms at rest. Vzz is the tensor's principal value of largest size. A site's number counts its element's sites in the structure's order."], "caution": "Some of these results are doubtful; see the notes after them.", "structure": {"cell": {"a": 3.937, "b": 6.245, "c": 6.289, "alpha": 64.55, "beta": 86.74, "gamma": 77.41}, "sites": [["Pd", "2i", 0.3371, 0.4522, 0.3114], ["Rh", "1a", 0, 0, 0], ["Se", "2i", 0.0923, 0.7777, 0.4412], ["Se", "2i", 0.4138, 0.2428, 0.0367]], "relaxed_in": "r²SCAN", "starting_structure": "a calculated one from the Alexandria database"}, "values": {"sites": {"Pd": {"Vzz_1e21_V_per_m2": null}, "Rh": {"Vzz_1e21_V_per_m2": 2.98, "asymmetry": 0.75, "Vzz_axis": "at 41° to its shortest bond (to Se)"}, "Se1": {"Vzz_1e21_V_per_m2": 11.6, "asymmetry": 0.48}, "Se2": {"Vzz_1e21_V_per_m2": -9.67, "asymmetry": 0.71}}}, "ground_state": {"method": "r²SCAN", "program": "dft", "energy_above_hull_meV_per_atom": 81, "magnetic_order": "none"}, "notes_on_the_results": {"notes": ["In 10²¹ V/m², Vzz comes out as +3.67 (asymmetry 0.46) at Pd. That isn't given as a value, since it's what is left of large parts that cancel, on which our codes have disagreed.", "By Löwdin's projections, Rh's d orbitals hold 8.19 electrons, and dxy + dx²−y² − (dxz + dyz)/2 − dz² is +0.09, with z along the axis of Vzz. These counts move charge from anions to cations, so they compare only between sites with like neighbours, and to about 0.03 electron. A positive imbalance makes Vzz more positive, but uneven p orbitals, which aren't counted, often outweigh it.", "At Se1 and Se2, a coarser mesh of k-points may change the gradient by up to a quarter, or by 0.04 × 10²¹ V/m² where it is small."]}, "run_times": {"this_property": ["r²SCAN single point with electric field gradients, 2 runs (7 atoms): 21 s (1,440 k-points) and 61 s (3,276 k-points) on 16 vCPUs (AMD EPYC).", "r²SCAN single point (7 atoms, 704 k-points): 19 s on 16 vCPUs (AMD EPYC).", "Together these used 27 vCPU-minutes."]}}